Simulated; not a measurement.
{"step": "a step that breaks Ge1–N194, Ge5–Ge6 and N194–H197 and forms Ge5–H197, Ge6–H197, Ge112–O174 and Ge134–N194, which the search gave in place of Ge–Ge + NH₃ → Ge–NH₂ + H–Ge", "site": "one of the stack's own Ge–Ge bonds", "place": "1.1 Å into the Ge from interface 2, Ge(001) under nitrided GeO₂", "stack": "nitrided GeO₂ on Ge(001)", "model": "The clean cell has 193 atoms and is 11.4 × 11.4 Å in the plane. It repeats 17 Å of Ge and 11 Å of amorphous GeO₂, with no vacuum. In the plane the Ge has r²SCAN's lattice constant (a = 5.677 Å). The film is one small, fully bonded network of about 3.6 g/cm³, which stands in for the glass. It has five N atoms near interface 1 and three near interface 2, but its band edges and permittivity are taken as the pure oxide's. The channel's atoms with one, two and three bonds to O or N number 1, 7 and 0 at interface 1, and 4, 3 and 1 at interface 2. The cell is one of 48 networks that were annealed by switching bonds under a model of springs, with four H atoms on chosen sorts of site. The learned potential PET-MAD relaxed the lowest, and r²SCAN chose among eight for a low energy, a clean gap, a small field in the channel and a usual density. The cell was aged until 47 anneals and pushes with PET-MAD proposed nothing that r²SCAN put 0.01 eV lower. r²SCAN then relaxed its atoms and its period. A real interface has many local structures, and this is only one.", "method": "Plane-wave PAW DFT in our DFT code, with waves that fade out about a cutoff of 510 eV and end at 561, the one k-point (¼, ¼, ¼) and 0.01 eV of Gaussian smearing. A model of springs sketched routes for this step, with its possible partners and the sides from which they meet. PET-MAD and another learned potential followed those, and proposed 4 routes. The meta-GGA r²SCAN took a single point at each one's top, and relaxed the ends of each, with all atoms free in a fixed lattice. It ran a climbing-image nudged elastic band of five inner images on 1 of them. The screened hybrid HSE06 then relaxed that route's ends and band again. The values in the double range-separated hybrid HISS are single points on HSE06's structures. The values in r²SCAN+rVV10 and the GGA RPBE are single points on r²SCAN's structures. The periodic images of each stage's fitted dipole are removed by this study's own model of layered dielectrics. Every functional's start, top and end were solved with a search for lower electronic states. This is one step at one site of one model, and another mechanism can be lower. The energies have no vibrations, tunnelling or temperature.", "known_errors": "Against 10 measured activation energies of H₂'s reaction with dangling bonds and of the H's loss, with zero-point terms, HSE06 was 0.35 eV off on average (16% of their size). That missed our marks, but beat predicting no change between like cases. The others' mean misses were: HISS 0.36 eV (17%), r²SCAN 0.39 eV (18%). At the Si and Ge of a channel, its barriers counted from H₂ in the gas were on average 0.33 eV too low (21%), and its energies to free an H atom 0.48 eV too high (18%). Some of the measured barriers count from H₂ dissolved in the oxide, which could move that first error by 0.1 eV (6%) either way. Those are all in Si, SiGe, SiC or SiO₂, and no other material's, passivant's or step's energy was checked. In 162 cases drawn at random, a wider search from another seed found a top over 0.1 eV lower in r²SCAN for 11, by up to 1.05 eV (65% of its barrier). In 124 cases, VASP's r²SCAN barrier on the same structures differed by 0.01 eV on average (0.9%).", "notes": ["The path was begun for the named step, so a more direct one between these ends can be much lower.", "In HSE06 and r²SCAN the step between the relaxed ends differs from its name, as Ge1–N194 also breaks, Ge5–H197 also forms, Ge112–O174 also forms, Ge134–N194 also forms and Ge5–N194 is parted at both ends.", "In HSE06 and r²SCAN the program warned that an end may lie above its minimum, which would make the barrier from it too low.", "In HSE06 the path passes a well of at least 0.56 eV, so it is more than one step, and only one of its tops was climbed.", "In HSE06 the path dips at least 0.56 eV under its start on that side of the top, so the barrier from that dip is higher.", "In r²SCAN the path passes a well of at least 0.24 eV, so it is more than one step, and only one of its tops was climbed.", "In r²SCAN the path dips at least 0.24 eV under its start on that side of the top, so the barrier from that dip is higher."], "conventions": "The reaction energy is the end's less the start's. Each is this route's own local minimum, with the reactants or the products side by side, and their lowest form can lie well under it. Atoms keep their numbers in the clean stack, but for added ones and the site's own H, which follow those, and z runs across the layers. Each near atom is given in one periodic image, so a bond may cross the cell's edge. An IAO charge is an atom's charge in our DFT code's intrinsic atomic orbitals.", "bonds_in_HSE06": {"broken": ["Ge1–N194", "Ge5–Ge6", "N194–H197"], "formed": ["Ge5–H197", "Ge6–H197", "Ge112–O174", "Ge134–N194"]}, "barrier_eV": {"HSE06": 1.87, "HISS": 2.07, "r²SCAN": 1.69, "r²SCAN+rVV10": 1.67, "RPBE": 1.66}, "reverse_barrier_eV": {"HSE06": 0.95, "HISS": 1.1, "r²SCAN": 0.94, "r²SCAN+rVV10": 0.92, "RPBE": 0.87}, "reaction_energy_eV": {"HSE06": 0.92, "HISS": 0.97, "r²SCAN": 0.75, "r²SCAN+rVV10": 0.74, "RPBE": 0.8}, "eV over the neutral site alone and NH₃ in the gas": {"start": {"HSE06": 0.78, "HISS": 0.73, "r²SCAN": 0.52, "r²SCAN+rVV10": 0.25, "RPBE": 1.37}, "top": {"HSE06": 2.65, "HISS": 2.81, "r²SCAN": 2.21, "r²SCAN+rVV10": 1.92, "RPBE": 3.03}, "end": {"HSE06": 1.7, "HISS": 1.71, "r²SCAN": 1.27, "r²SCAN+rVV10": 0.99, "RPBE": 2.17}}, "agreement_of_the_functionals": {"spread_of_the_barrier": "0.41 eV, or 22% of HSE06's barrier", "all_give_the_reaction_energy_one_sign": true}, "paths": {"HSE06": {"distance_along_it_angstrom": [0.0, 3.59, 5.72, 9.51, 12.43, 15.14, 16.93], "uncorrected_energy_eV": [0.0, -0.5, -0.56, 0.14, 0.0, 1.87, 0.93], "lengths_angstrom": {"Ge1–N194": [2.2, 3.53, 3.72, 2.66, 2.21, 3.25, 3.19], "Ge5–Ge6": [2.48, 2.48, 2.48, 2.48, 2.48, 2.82, 3.31], "Ge5–N194": [3.73, 5.06, 5.23, 3.64, 3.71, 3.21, 3.8], "Ge5–H197": [2.81, 4.08, 4.86, 3.65, 2.78, 1.83, 1.67], "Ge6–H197": [2.9, 3.46, 3.66, 2.77, 2.87, 1.84, 1.76], "Ge112–O174": [2.97, 3.32, 3.39, 3.04, 2.93, 2.17, 2.26], "Ge134–N194": [3.08, 3.32, 3.38, 2.99, 3.07, 1.88, 1.84], "N194–H197": [1.01, 1.01, 1.01, 1.01, 1.01, 1.7, 3.38]}}, "r²SCAN": {"distance_along_it_angstrom": [0.0, 3.19, 4.62, 5.5, 8.07, 9.93, 11.71], "uncorrected_energy_eV": [0.0, -0.24, 0.24, 0.28, 0.04, 1.69, 0.75], "lengths_angstrom": {"Ge1–N194": [2.2, 3.19, 2.89, 2.87, 3.05, 3.27, 3.19], "Ge5–Ge6": [2.48, 2.48, 2.48, 2.48, 2.49, 2.81, 3.32], "Ge5–N194": [3.74, 4.44, 3.89, 3.89, 3.52, 3.23, 3.8], "Ge5–H197": [2.81, 3.89, 3.66, 3.18, 2.69, 1.83, 1.66], "Ge6–H197": [2.88, 3.09, 2.8, 2.64, 2.74, 1.84, 1.76], "Ge112–O174": [2.94, 3.3, 3.09, 3.12, 2.66, 2.15, 2.25], "Ge134–N194": [3.08, 3.25, 3.02, 3.07, 2.29, 1.88, 1.85], "N194–H197": [1.02, 1.02, 1.01, 1.01, 1.0, 1.72, 3.36]}}}, "hydrogen's_vibrations_in_r²SCAN": {"moving_atoms_with_all_others_held": ["H197"], "harmonic_modes_per_cm": {"start": [968, 1225, 3372], "top": ["917i", 1100, 1179], "end": [607, 900, 1691]}, "zero_point_energy_to_add_eV": {"barrier": {"H": -0.204, "D": -0.144}, "reverse_barrier": {"H": -0.057, "D": -0.04}, "reaction_energy": {"H": -0.147, "D": -0.104}}}, "rates": {"about": "Estimates as (kT/h) exp(−barrier/kT), with any zero-point term above, and with no entropy or tunnelling. They are for atoms that already lie as at that end, so the supply of a reactant isn't in them. A barrier under 0.15 eV has none, nor has a path with no top between its ends, or an end that is held or that lies over a dip. The isotope ratio is from the harmonic partition functions of the modes above. An error of 0.1 eV is a factor of 18 at 125 °C, and of 6 at 400 °C.", "reverse at 125 °C": {"log10_per_second": {"HSE06": 1.6, "HISS": -0.3, "r²SCAN": 1.7, "r²SCAN+rVV10": 2.0, "RPBE": 2.6}, "spread_in_decades": 2.9, "rate_over_that_with_D_for_every_moving_H": 1.8}, "reverse at 400 °C": {"log10_per_second": {"HSE06": 6.5, "HISS": 5.3, "r²SCAN": 6.5, "r²SCAN+rVV10": 6.7, "RPBE": 7.1}, "spread_in_decades": 1.8, "rate_over_that_with_D_for_every_moving_H": 1.6}}, "electrons_in_HSE06": {"gap of Ge, eV": 0.67, "start": {"iao_charges": {"N194": -0.72, "H195": 0.33, "H196": 0.32, "H197": 0.28, "Ge5": 0.34, "Ge6": 0.43}}, "top": {"iao_charges": {"N194": -0.82, "H195": 0.31, "H196": 0.31, "H197": 0.1, "Ge5": 0.46, "Ge6": 0.58}}, "end": {"iao_charges": {"N194": -0.9, "H195": 0.3, "H196": 0.3, "H197": -0.14, "Ge5": 0.62, "Ge6": 0.71}}}, "ends_in_HSE06": {"start": [{"atom": "N194", "bonds_angstrom": {"H197": 1.014, "H195": 1.015, "H196": 1.021, "Ge1": 2.195}, "bond_angles_degrees": [106.4, 107.2, 108.2, 111.0, 111.2, 112.7]}, {"atom": "H195", "bonds_angstrom": {"N194": 1.015}}, {"atom": "H196", "bonds_angstrom": {"N194": 1.021}}, {"atom": "H197", "bonds_angstrom": {"N194": 1.014}}, {"atom": "Ge5", "bonds_angstrom": {"N106": 1.858, "Ge13": 2.414, "Ge14": 2.448, "Ge6": 2.478}, "bond_angles_degrees": [95.9, 104.0, 109.0, 109.4, 114.5, 121.4]}, {"atom": "Ge6", "bonds_angstrom": {"O174": 1.829, "Ge16": 2.438, "Ge9": 2.456, "Ge5": 2.478}, "bond_angles_degrees": [95.7, 105.0, 107.3, 112.6, 115.5, 118.0]}], "end": [{"atom": "N194", "bonds_angstrom": {"H195": 1.012, "H196": 1.014, "Ge134": 1.844}, "bond_angles_degrees": [106.7, 107.0, 110.4]}, {"atom": "H195", "bonds_angstrom": {"N194": 1.012}}, {"atom": "H196", "bonds_angstrom": {"N194": 1.014}}, {"atom": "H197", "bonds_angstrom": {"Ge5": 1.667, "Ge6": 1.758}, "bond_angles_degrees": [149.8]}, {"atom": "Ge5", "bonds_angstrom": {"H197": 1.667, "N106": 1.809, "Ge13": 2.42, "Ge14": 2.428}, "bond_angles_degrees": [87.8, 92.9, 102.6, 115.9, 117.7, 124.7]}, {"atom": "Ge6", "bonds_angstrom": {"O174": 1.719, "H197": 1.758, "Ge16": 2.405, "Ge9": 2.466}, "bond_angles_degrees": [86.4, 91.9, 92.9, 106.6, 119.5, 133.9]}]}, "near_atoms_in_HSE06_angstrom": {"start": {"H197": [0.42, -0.99, -0.93], "N194": [1.36, -0.83, -1.29], "Ge5": [-1.74, -0.29, 0.73], "Ge6": [0.03, 1.44, 0.61], "H195": [1.4, 0.14, -1.58], "O174": [0.07, 1.53, -1.22], "H196": [1.45, -1.41, -2.13], "N106": [-2.1, -0.32, -1.09], "Ge134": [-1.15, 0.71, -2.23], "Ge9": [2.04, 0.5, 1.66], "Ge14": [-0.65, -2.18, 1.84], "Ge8": [1.2, -3.16, 0.57], "Ge22": [0.7, -0.78, 3.3], "Ge1": [2.92, -1.31, 0.17], "H99": [0.56, -3.53, -0.76], "O160": [-0.59, -0.49, -3.44], "Ge13": [-3.64, 0.61, 1.92], "Ge16": [-0.86, 3.34, 1.83], "Ge119": [-3.47, -1.29, -1.75], "N105": [4.02, -1.08, -1.41], "O166": [-3.91, -2.21, -0.35], "Ge112": [-1.24, 3.8, -2.61], "O185": [2.18, -2.59, -3.34], "O149": [2.02, 4.04, -0.28], "Ge21": [-2.25, 2.04, 3.36], "Ge136": [-1.24, -2.08, -3.82], "O138": [0.5, 3.78, -2.85], "Ge111": [3.82, -2.23, -2.81], "O188": [-0.29, -3.48, -3.35], "O179": [4.12, 1.25, -3.24], "Ge137": [1.34, -4.13, -3.4]}, "top, those over 0.1 Å from the start": {"H197": [0.0, 0.0, 0.0], "N194": [0.73, -0.2, -1.52], "Ge5": [-1.7, -0.37, 0.57], "Ge6": [0.16, 1.74, 0.57], "H195": [1.53, 0.41, -1.63], "O174": [-0.33, 2.07, -1.07], "H196": [0.96, -1.09, -1.94], "N106": [-2.1, -0.27, -1.2], "Ge134": [-0.83, 0.48, -2.32], "Ge9": [2.13, 0.63, 1.63], "Ge8": [1.28, -2.99, 0.5], "Ge22": [0.72, -0.67, 3.24], "Ge1": [3.14, -1.26, 0.38], "H99": [0.66, -3.28, -0.86], "O160": [-0.77, -0.71, -3.7], "Ge13": [-3.51, 0.67, 1.86], "Ge16": [-0.91, 3.43, 1.94], "N105": [3.81, -0.96, -1.36], "O166": [-3.92, -2.05, -0.3], "Ge112": [-1.03, 3.51, -2.54], "O185": [1.96, -2.54, -3.18], "O149": [2.12, 4.04, -0.26], "Ge136": [-1.43, -2.28, -3.9], "O138": [0.69, 3.77, -2.89], "Ge111": [3.6, -2.16, -2.72], "O188": [-0.45, -3.67, -3.4], "O179": [4.01, 1.33, -3.12], "Ge137": [1.23, -4.14, -3.34]}, "end, those over 0.1 Å from the start": {"H197": [-0.75, 0.62, 1.06], "N194": [0.99, -0.07, -1.76], "Ge5": [-1.91, -0.5, 0.65], "Ge6": [0.33, 1.93, 0.6], "H195": [1.65, 0.69, -1.88], "O174": [-0.33, 2.03, -0.98], "H196": [1.26, -0.81, -2.4], "N106": [-1.99, -0.35, -1.15], "Ge134": [-0.71, 0.46, -2.24], "Ge9": [2.14, 0.6, 1.63], "Ge8": [1.23, -2.97, 0.44], "Ge22": [0.73, -0.69, 3.25], "Ge1": [3.11, -1.26, 0.3], "H99": [0.59, -3.27, -0.9], "O160": [-0.77, -0.73, -3.65], "Ge16": [-0.89, 3.51, 1.95], "N105": [3.89, -1.02, -1.38], "O166": [-3.86, -2.05, -0.3], "Ge112": [-1.06, 3.48, -2.55], "O185": [2.03, -2.58, -3.26], "Ge136": [-1.39, -2.3, -3.88], "O138": [0.66, 3.74, -2.86], "Ge111": [3.65, -2.19, -2.76], "O188": [-0.41, -3.69, -3.4], "O179": [4.06, 1.28, -3.16]}}, "run_times": ["r²SCAN relaxation in our DFT code (193 atoms): 110 s on 16 vCPUs (AMD EPYC).", "r²SCAN single point with a search for lower states in our DFT code, 4 runs (193 to 197 atoms): 179 to 397 s each on 16 vCPUs (AMD EPYC, Intel Xeon).", "sketches of the reaction's routes from a model of springs, 2 runs: 5 to 7 s each on 2 vCPUs (AMD EPYC).", "searches for saddles and their ends with a learned potential, and not DFT, 2 runs (197 atoms): 101 to 116 s each on one shared H100.", "r²SCAN single point in our DFT code, 10 runs (197 atoms): 64 to 225 s each on 16 vCPUs (AMD EPYC, AMD EPYC 9755, Intel Xeon).", "r²SCAN relaxation of a reaction's end in our DFT code, 18 runs (197 atoms): 164 to 804 s each on 16 vCPUs (AMD EPYC, AMD EPYC 9755, Intel Xeon).", "r²SCAN relaxation of a reaction's end in our DFT code, 4 runs (197 atoms): 12 to 13 s each on one H100.", "search of the reaction's routes with the learned potential PET-MAD, 2 runs (197 atoms): 627 to 728 s each on 16 vCPUs (AMD EPYC, Intel Xeon).", "r²SCAN elastic band in our DFT code, 3 runs (197 atoms): 827 to 1,378 s each on 32 vCPUs (AMD EPYC).", "HSE06 relaxation in our DFT code (193 atoms): 240 s on 32 vCPUs (AMD EPYC).", "HSE06 single point with a search for lower states in our DFT code (193 atoms): 44 s on one H100.", "HSE06 relaxation of a reaction's end in our DFT code, 2 runs (197 atoms): 225 to 411 s each on 32 vCPUs (AMD EPYC, Intel Xeon).", "HSE06 elastic band in our DFT code (197 atoms): 5,592 s on 32 vCPUs (Intel Xeon).", "HSE06 single point with a search for lower states in our DFT code, 3 runs (197 atoms): 1,040 to 1,562 s each on 32 vCPUs (AMD EPYC, Intel Xeon).", "HISS single point with a search for lower states in our DFT code, 3 runs (197 atoms): 1,013 to 3,484 s each on 32 vCPUs (AMD EPYC, Intel Xeon).", "HISS single point with a search for lower states in our DFT code (193 atoms): 66 s on one H100.", "RPBE single point with a search for lower states in our DFT code, 4 runs (193 to 197 atoms): 138 to 271 s each on 16 vCPUs (AMD EPYC, Intel Xeon).", "r²SCAN+rVV10 single point with a search for lower states in our DFT code, 4 runs (193 to 197 atoms): 175 to 279 s each on 16 vCPUs (AMD EPYC, Intel Xeon).", "r²SCAN displacements of hydrogen in our DFT code, 3 runs (197 atoms): 453 to 636 s each on 16 vCPUs (Intel Xeon)."]}